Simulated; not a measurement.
{"formula": "Na5AgP2", "space_group": "P6_3/mmc", "property": "orbital make-up of the electronic states", "method": {"name": "r²SCAN, with Löwdin's projections of the states", "program": "our DFT code", "known_error": "In our tests on 61 crystals, our DFT code and VASP agreed within 0.05 eV on a centre and 1 point on a share nine times in ten, but another choice of orbitals often changes a share by 10 to 60% of itself, and typically moves a centre by 0.1 eV, or by 0.3 for an early metal's d and 0.7 for a metal's p."}, "notes": ["Our DFT code projects the states on free atoms' orbitals, made orthogonal by Löwdin's method, and our own script averages over energy, so counts and shares are approximate.", "A shell's centre is the mean energy of the middle 80% of its filled states, over all its element's atoms, and its marks are the means around their 10% and 90% points. Its count includes its share of the bonds, so a formally empty shell has one too.", "Energies are from the valence-band top, and states are counted down to −12 eV, or −17 for P 3p. A shell may have gaps between its marks, so its centre is a mean and needn't be a level. Weight in a distant band can pull a mark far out, and the centre too.", "The shares of the highest filled and the lowest empty state are means over any states that are degenerate with them. Those within 0.3 eV can differ, since a flatter band nearby can outweigh that state."], "caution": "Some of these results are doubtful; see the notes after them.", "structure": {"cell": {"a": 4.991, "c": 17.42}, "sites": [["Na", "2c", "1/3", "2/3", 0.25], ["Na", "4e", 0, 0, 0.1337], ["Na", "4f", "1/3", "2/3", 0.0511], ["Ag", "2d", "1/3", "2/3", 0.75], ["P", "4f", "1/3", "2/3", 0.6136]], "relaxed_in": "r²SCAN", "starting_structure": "a calculated one from the Alexandria database"}, "values": {"filled_shells": {"Ag 4d": {"electrons_per_atom": 9.8, "centre_eV": -4.73, "lower_mark_eV": -4.9, "upper_mark_eV": -4.2}, "P 3p": {"electrons_per_atom": 4.6, "centre_eV": -1.33, "lower_mark_eV": -3.2, "upper_mark_eV": -0.4}}, "shares_within_0.3_eV_of_the_valence_band_top_percent": {"P 3p": 90, "Ag 4d": 6, "the rest": 4}, "shares_within_0.3_eV_of_the_conduction_band_bottom_percent": {"P 3p": 13, "Ag 4d": 1, "the rest": 87}, "shares_of_the_highest_filled_state_percent": {"P 3p": 92, "Ag 4d": 6, "the rest": 2}, "shares_of_the_lowest_empty_state_percent": {"P 3p": 9, "the rest": 91}}, "ground_state": {"method": "r²SCAN", "program": "our DFT code", "energy_above_hull_meV_per_atom": 19, "magnetic_order": "none"}, "notes_on_the_results": {"notes": ["The rest of the states lies in shells that aren't named, such as most elements' outer s, or in no orbital, as between the atoms. At the conduction-band bottom it is so large that the named shells are a poor description. Most metals' empty p shells aren't projected on, so their neighbours' counts and shares take in part of that weight.", "The remaining notes are on the crystal's structure and ground state.", "At its size, the gap in r²SCAN is typically 20 to 40% too narrow, by our tests, and can be under half the real one."]}, "run_times": {"this_property": ["Our DFT code, r²SCAN single point with density of states (16 atoms, 147 k-points, 676-point k-mesh for the density of states): 13 s on 16 vCPUs (AMD EPYC)."]}}